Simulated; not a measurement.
{"formula": "Mg2Co12B7", "space_group": "Pm", "property": "magnetic ground state among collinear orders", "method": {"name": "r²SCAN", "program": "dft", "known_error": "On metals of V to Ni other than oxides and halides in our tests, it told rightly whether a magnet has a net moment or is an antiferromagnet in 82 of 96, made strong magnets' net moments 14% too large on average, and gave moments to 13 of 22 that have no magnetic order. Its competing phases and elements may have used any of our builds. Put on one zero, their energies agreed within 0.13 meV per atom in nine of ten, but about one magnetic run in fifty ended in another state."}, "notes": ["The moments are spins alone, and a site's is that within a sphere whose radius is about 0.4 of its atom's shortest bond.", "A label such as Co4 counts that element's sites, in the structure's order.", "Moments that are too large can reverse the polarisation's sign, as they do in iron.", "r²SCAN puts the magnetic metals Cr, Fe and Co too low in energy beside many of their compounds, so one that has been made can seem unstable, most of all where that element is among its competing phases.", "In our tests r²SCAN made most magnetic metals' net moments too large, a few by over half. A weak moment can be several times too large, and even a large one may not be real."], "caution": "Some of these results are doubtful; see the notes after them.", "values": {"magnetic_order": "ferrimagnetic", "kind_of_order_is_decided_in_this_method": false, "net_moment_μB_per_formula_unit": 3.51, "magnetisation_T": 0.21, "site_moments_μB": {"Co4": -0.63, "Co1": 1.31, "Co2": 0.43, "Co5": 0.65, "Co3": 0.85, "Co6": -0.74, "Co8": 1.36, "Co7": -0.62, "Co11": 0.34, "Co12": -1.08, "Co9": 1.05, "Co10": 0.9, "B2": -0.04, "B7": -0.03, "B5": -0.05}, "spin_polarisation_at_fermi_level_percent": -10, "list_of_orders": [{"order": "parallel spins", "energy_meV_per_magnetic_atom": 0}, {"order": "the ground state's order (spins opposed in 1/3 of the Co–Co pairs at 2.37 Å, 27% at 2.45 Å and none at 3.28 Å)", "energy_meV_per_magnetic_atom": 4.3}, {"order": "spins opposed in 1/5 of the Co–Co pairs at 2.37 Å, 3/11 at 2.45 Å and none at 3.28 Å (0.3 to 1.2 μB on only 11/12 of the Co)", "energy_meV_per_magnetic_atom": 12.5}, {"order": "spins opposed in none of the Co–Co pairs at 2.45 Å and all at 3.28 Å (0.8 to 1.1 μB on only half of the Co)", "energy_meV_per_magnetic_atom": 16.9}]}, "structure": {"cell": {"a": 8.264, "b": 3.289, "c": 8.305, "beta": 119.36}, "sites": [["Mg", "1a", 0, 0, 0], ["Mg", "1b", 0.3369, 0.5, 0.6723], ["Co", "1a", 0.0982, 0, 0.3961], ["Co", "1a", 0.3026, 0, 0.9045], ["Co", "1a", 0.3863, 0, 0.2146], ["Co", "1a", 0.6064, 0, 0.7068], ["Co", "1a", 0.7877, 0, 0.1807], ["Co", "1a", 0.8227, 0, 0.612], ["Co", "1b", 0.0559, 0.5, 0.7719], ["Co", "1b", 0.2291, 0.5, 0.2947], ["Co", "1b", 0.5489, 0.5, 0.1264], ["Co", "1b", 0.5696, 0.5, 0.4531], ["Co", "1b", 0.715, 0.5, 0.9463], ["Co", "1b", 0.8777, 0.5, 0.4312], ["B", "1a", 0.0765, 0, 0.6387], ["B", "1a", 0.3883, 0, 0.456], ["B", "1a", 0.5601, 0, 0.9313], ["B", "1a", 0.6648, 0, 0.3366], ["B", "1b", 0.2724, 0.5, 0.0389], ["B", "1b", 0.7744, 0.5, 0.7314], ["B", "1b", 0.9415, 0.5, 0.219]], "relaxed_in": "r²SCAN", "starting_structure": "a calculated one from the Alexandria database"}, "ground_state": {"method": "r²SCAN", "program": "dft", "energy_above_hull_meV_per_atom": 107}, "notes_on_the_results": {"notes": ["By their coarse meshes of k-points, the list's energies can be several meV off.", "The polarisation is averaged over about 0.1 eV, and is negative since it favours the minority spin.", "The crystal's relaxation began in space group P-6 with 21 atoms in the primitive cell, and didn't keep that symmetry.", "The magnetic order is undecided, since the lowest states are too close to rank with confidence. One of them has a net moment of 3.2 μB per formula unit, and the values are for another. Spins are parallel out to 2.45 Å, and opposed in all of the Co12–Co5 pairs at 2.46 Å and in none of the Co12–Co7 pairs at 2.47 Å. That leaves out the Co atoms with smaller moments.", "This is the lowest state found from 83 collinear starts. The list's distances and energies, per magnetic atom, are from rougher runs with fewer k-points, on the structure relaxed from parallel spins. With the two compared states relaxed and with the full k-points, this state lies 6.3 meV per magnetic atom below parallel spins. The list leaves out further states, from +23 up. The atoms that count as magnetic here are 5/6 of the Co.", "This order ends lower than in the list, after a relaxation that shifts atoms by up to 0.11 Å."]}}